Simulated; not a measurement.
{"formula": "AmSeS", "space_group": "P2_1/c", "property": "relaxed structure and formation energy", "method": {"name": "r²SCAN", "program": "dft", "known_error": "On compounds of Pa to Cm in our tests, with or without rVV10, it missed over 50 measured formation enthalpies by 0.07 to 0.08 eV per atom and 147 volumes by 2.2% on average."}, "notes": ["One compound that might be among its lowest competing phases, Am₁₀Se₁₉ (structure by analogy, space group P4_2/n, with 58 atoms in its primitive cell), went uncalculated, so the energy above the hull may be too low.", "DFT took every step of the relaxation. No distortion of lower symmetry was looked for, except any that an order of spins or orbitals brings, so the crystal may be unstable against one.", "The values with spin–orbit coupling rest on a further run, with no atom moved and the spins started along c. All the others leave it out. With Pa to Cm we haven't tested the coupling's effect on the formation energy against measurement, and it can differ much between functionals and between programs.", "The hull is built from a list of measured and predicted phases of these elements, in the same method. Most of those were relaxed by a learned potential and then loosely by DFT, which in a few left the potential's cell as it was.", "In our tests the cohesive energies of Th to Cm missed by up to 1 eV per atom.", "The density takes Am's mass number as 243.", "The states at the Fermi level are averaged over about 0.1 eV.", "Nearly all the compounds of Am from which the hull is built are copies of like elements' compounds, so a missing competing phase is likelier than usual.", "A partly filled 5f shell has several states in r²SCAN, and a calculation can end in one that is up to 0.1 eV per atom above the lowest, with another gap and another ranking of the magnetic orders. In our tests against measurement, r²SCAN bound trivalent americium too weakly, by about 0.8 eV for each Am atom, and tetravalent by 0.4. So it can make americium divalent where it really isn't.", "The moments on americium are the spins alone, without the orbital moment. In trivalent americium, the usual kind, the orbital moment cancels the spin, so americium may really have no moment.", "Americium has no stable isotope, so this crystal is radioactive.", "r²SCAN puts the filled 5f levels of americium too high and the empty ones too low, which can close a gap, and then makes its magnetic order unreliable.", "r²SCAN can give a metal moments that are too large, or that the real one lacks, and can choose the wrong order."], "caution": "Some of these results are doubtful; see the notes after them.", "values": {"formation_energy_eV_per_atom": -1.655, "energy_above_hull_meV_per_atom": 0, "cohesive_energy_eV_per_atom": 4.25, "band_gap_eV": 0.0, "states_at_fermi_level_per_eV_per_atom": 1.04, "unenhanced_sommerfeld_coefficient_mJ_per_K2_per_mol_of_atoms": 2.44, "density_g_per_cm3": 8.69, "volume_Å3_per_atom": 22.55, "magnetic_order": "ferromagnetic", "kind_of_order_is_decided_in_this_method": true, "net_moment_μB_per_formula_unit": 6.19, "formation_energy_with_spin_orbit_eV_per_atom": -1.688, "band_gap_with_spin_orbit_eV": 0.0, "states_at_fermi_level_with_spin_orbit_per_eV_per_atom": 1.11, "dimensions_of_bonding": 3, "is_polar": false, "nearest_neighbours_Å": {"Se–Se": 2.56, "Am–S": 2.83}, "neighbours": {"Am": "5 S at 2.83 to 2.94 Å and 4 Se at 3.12 to 3.29 Å", "Se": "4 Se (1 at 2.56, 2 at 2.88 and 1 at 3.06 Å) and 4 Am at 3.12 to 3.29 Å", "S": "5 Am at 2.83 to 2.94 Å"}, "lowest_mixture_of_other_formulas": [{"formula": "Am3S4", "space_group": "I-43d", "share_of_atoms": 0.538, "formation_energy_eV_per_atom": -2.149, "structure_is_by_analogy": true}, {"formula": "Am4Se7S", "space_group": "P1", "share_of_atoms": 0.308, "formation_energy_eV_per_atom": -1.575, "structure_is_by_analogy": true}, {"formula": "Se", "share_of_atoms": 0.154}], "energy_above_that_mixture_meV_per_atom": -14}, "structure": {"cell": {"a": 8.386, "b": 4.029, "c": 8.008, "beta": 90.06}, "sites": [["Am", "4e", 0.2024, 0.2405, 0.3727], ["Se", "4e", 0.4991, 0.7069, 0.3789], ["S", "4e", 0.1353, 0.7451, 0.1242]], "relaxed_in": "r²SCAN", "before_relaxation": {"source": "a guess, made by putting other elements into another crystal's structure, with its cell estimated from like compounds, by learned potentials and a fit to DFT's volumes", "space_group": "P2_1/c", "cell": {"a": 8.27, "b": 4.058, "c": 8.128, "beta": 90.09}, "sites": [["Am", "4e", 0.2124, 0.2312, 0.3746], ["Se", "4e", 0.4989, 0.7024, 0.378], ["S", "4e", 0.1322, 0.7457, 0.1255]]}}, "notes_on_the_results": {"notes": ["Through its 4 Se and 5 S, Am shares faces with 4 Am, edges with 8 Am, and corners with 4 Am.", "The formation energy is relative to distorted double hcp Am (antiferromagnetic in r²SCAN, unlike the real metal), trigonal Se and orthorhombic S₈.", "Another structure of this formula, one built by analogy with a form of LaSeS, in space group P4/nmm, is level with the crystal, and has nearly the same volume.", "The relaxed crystal is itself among the listed phases, one built by analogy with a form of LaSeS."]}, "run_times": {"relaxation_and_ground_state": ["r²SCAN single point (12 atoms, 36 k-points, spin-polarised): 53 s on 4 vCPUs (Intel Xeon).", "r²SCAN single point, 22 runs (spin-polarised): from 23 s (24 atoms, 96 k-points, light settings) to 4.0 min (24 atoms, 180 k-points) on 16 vCPUs, summing to 37 min.", "r²SCAN relaxation, 2 runs (spin-polarised): 6.2 min (12 atoms, 168 k-points, 8 steps) and 16 min (24 atoms, 180 k-points, 4 steps) on 16 vCPUs (Intel Xeon).", "r²SCAN single point with band energies (12 atoms, 330 k-points, bands at 228 k-points, spin-polarised): 2.1 min on 16 vCPUs (Intel Xeon).", "r²SCAN single point with density of states (12 atoms, 72 k-points, 576-point k-mesh for the density of states, spin-polarised): 50 s on 16 vCPUs (Intel Xeon).", "r²SCAN+SOC single point with density of states (12 atoms, 72 k-points, 576-point k-mesh for the density of states): 7.5 min on 16 vCPUs (Intel Xeon).", "Together these used 19 vCPU-hours."]}}